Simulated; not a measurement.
{"formula": "Mn3FeAsP3", "space_group": "Pm", "property": "plasma frequency and Fermi velocity", "method": {"name": "r²SCAN", "program": "The DFT code and BoltzTraP2 26.3.1", "known_error": "In our tests on 28 metals, its plasma frequencies missed the measured ones by 13% in the median and were mostly too high, most of all in the magnets Fe and FeSn, at 1.7 and 2.6 times the measured."}, "notes": ["BoltzTraP2 interpolated the bands from 738 irreducible k-points. The sums over the Fermi surface are at 300 K, without spin–orbit coupling. The plasma frequency is Drude's, unscreened. All electrons are taken to have one mean free path λ, which isn't calculated. Correlations that make electrons heavier are left out.", "These are the figures of the magnetic order that is given, and can change much with that order.", "The remaining notes are on the crystal's structure and ground state.", "r²SCAN puts the magnetic metals Cr, Fe and Co too low in energy beside many of their compounds, so one that has been made can seem unstable, most of all where that element is among its competing phases.", "r²SCAN can give a metal moments that are too large, or that the real one lacks, and can choose the wrong order."], "values": {"plasma_frequency_eV": 1.53, "rms_fermi_velocity_1e5_m_per_s": 1.54, "resistivity_times_mean_free_path_1e-16_ohm_m2": 36.8, "lowest_plasma_frequency_eV": 1.16, "highest_plasma_frequency_eV": 1.82, "resistivity_times_mean_free_path_along_best_axis_1e-16_ohm_m2": 27.1, "resistivity_times_mean_free_path_along_worst_axis_1e-16_ohm_m2": 63.0}, "structure": {"cell": {"a": 5.326, "b": 3.256, "c": 5.945, "beta": 89.77}, "sites": [["Mn", "1a", 0, 0, 0], ["Mn", "1a", 0.4832, 0, 0.0902], ["Mn", "1b", 0.0025, 0.5, 0.617], ["Fe", "1b", 0.4895, 0.5, 0.5058], ["As", "1a", 0.7969, 0, 0.379], ["P", "1a", 0.3038, 0, 0.7237], ["P", "1b", 0.1943, 0.5, 0.2331], ["P", "1b", 0.6869, 0.5, 0.869]], "relaxed_in": "r²SCAN", "starting_structure": "a calculated one, made by putting other elements into a structure from the Materials Project or the Crystallography Open Database and relaxing it with the learned potential PET-OMat"}, "ground_state": {"method": "r²SCAN", "program": "dft", "energy_above_hull_meV_per_atom": 64, "magnetic_order": "antiferromagnetic"}, "notes_on_the_results": {"notes": ["The plasma frequency is 1.82 eV along b, 1.53 at 2° from [10−1] and 1.16 at 8° from [101], with a root mean square of 1.53. On their own k-mesh, these sums have 0.48 states per eV and atom at the Fermi level.", "The resistivity times λ is 27.1 × 10⁻¹⁶ Ω m² along b, 34.9 along [10−1] and 63.0 at 7° from [101], with a harmonic mean of 36.8."]}, "run_times": {"this_property": ["r²SCAN single point with band energies, 6 runs (16 atoms, 440 k-points, spin-polarised): from 49 s (bands at 104 k-points) to 2.1 min (bands at 320 k-points) on 16 vCPUs (AMD EPYC), summing to 8.3 min.", "BoltzTraP2, band interpolation and Boltzmann transport, 3 runs (16 atoms, 12 bands): from 4 s (104 irreducible k-points) to 6 s (738 irreducible k-points) on 4 vCPUs (AMD EPYC), summing to 15 s.", "Together these used 2.2 vCPU-hours."]}}